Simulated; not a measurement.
{"formula": "Ti5Nb5P6", "space_group": "Amm2", "property": "optical response and colour of a metal", "method": {"name": "r²SCAN", "program": "dft", "known_error": "In our tests on 21 metals, its reflectance near 633 nm missed the measured one by 4 percentage points in the median, but by 19 to 28 in copper, TiN and AuAl₂, and in an earlier test by 38 in VN."}, "notes": ["The spectrum is that of independent particles, without local fields or spin–orbit coupling. The free electrons' damping isn't calculated, but taken as 0.1 eV. The transitions between bands are smeared by 0.1 eV, and their lifetimes, which would smooth peaks and dips, are left out.", "A reflectance is a flat surface's at normal incidence, and the colour is that of its mirror reflection in daylight. They and ε are means over polarisations. The film is free-standing and has that mean ε, and the sunlight is AM1.5G. The sphere is far smaller than the wavelength, and a value for a range is a mean over photon energy.", "The lowest plasmon is taken as the first energy at which ε₁ rises through zero with an ε₂ under 2, or under 5 if that zero is sharp. The strongest peak of energy loss can lie far higher. Over 8 eV ε₁ often grazes zero, so the plasmon can be many eV wide, and another zero could have counted. Its energy hasn't been tested against measurement."], "structure": {"cell": {"a": 5.098, "b": 12.673, "c": 7.303}, "sites": [["Ti", "2a", 0, 0, 0], ["Ti", "8f", 0.2494, 0.1668, 0.2482], ["Nb", "2b", 0.5, 0, 0.4925], ["Nb", "4d", 0, 0.1276, 0.6205], ["Nb", "4e", 0.5, 0.1274, 0.8764], ["P", "2a", 0, 0, 0.3539], ["P", "2b", 0.5, 0, 0.1392], ["P", "4d", 0, 0.1935, 0.9448], ["P", "4e", 0.5, 0.1962, 0.552]], "relaxed_in": "r²SCAN", "starting_structure": "a calculated one from the Alexandria database"}, "values": {"unscreened_plasma_energy_of_free_electrons_eV": 2.03, "least_unscreened_plasma_energy_over_polarisations_eV": 1.88, "polarisation_of_plasmon_and_onset": "along a", "lowest_plasmon_eV": 20.92, "interband_onset_eV": null, "reflectance_percent": {"450 nm": 54, "550 nm": 55, "633 nm": 58, "650 nm": 59}, "permittivity_at_633_nm": {"ε1": -1.3, "ε2": 26}, "interband_ε2": {"0.5 eV": 83, "0.75 eV": 57, "1 eV": 50, "1.25 eV": 41, "1.5 eV": 32, "2 eV": 25, "3 eV": 17, "5 eV": 11}, "plasmonic_quality_−ε1/ε2_at_633_nm": 0.05, "colour_CIELAB": {"L*": 79, "a*": 2, "b*": 1, "C*": 3}, "sunlight_absorbed_by_an_opaque_piece_percent": 40, "daylight_through_a_10_nm_film_percent": 20, "width_of_hyperbolic_range_eV": 0.0, "absorption_of_a_small_sphere_in_water_um2_per_um3": {"400 to 700 nm": 12, "700 to 1350 nm": 3.9}, "mean_interband_ε2_from_800_to_2500_nm": 49}, "ground_state": {"method": "r²SCAN", "program": "dft", "energy_above_hull_meV_per_atom": 59, "magnetic_order": "none"}, "notes_on_the_results": {"notes": ["The free electrons' plasma energy is 2.03 eV (2.2 along a, 1.9 along b and 1.9 along c). The plasmon is given for light polarised along a, where the crystal conducts best. That polarisation's ε₁ first rises through zero at 0.32 eV, but with an ε₂ of 118 that is too damped to count as a plasmon. The lowest zero that is sharp, or has little loss, is the plasmon at 20.92 eV.", "For light polarised along a, the ε₂ of the transitions between bands is already over 1 at 0.3 eV, the lowest energy that is looked at, so no onset is given. A clear window, in which it stays under 1 just above the plasmon, is looked for only where the plasmon lies under 5 eV.", "At 633 nm, depending on the polarisation, it reflects 62% along a, 56% along b and 57% along c, a contrast of 6 points.", "The absorption of a small sphere of it in water has no strong, clear peak between 0.5 and 5 eV, but rises to 40 μm² per μm³ by 5 eV. The sphere's plasmon needs ε₁ near −3.5 and a small ε₂.", "From 3.85 eV to 6.58 eV, ε₁ is negative for one polarisation and positive for another, and that is the widest of several such stretches. But to count as hyperbolic it has to be larger in size than ε₂ in both, and no such range is 0.05 eV wide. Within that stretch it comes nearest at 5.38 eV, where ε is −3.4 + 11i along a, 3.2 + 10i along b and 3.1 + 10i along c."]}, "run_times": {"this_property": ["r²SCAN single point with independent-particle optics (16 atoms, 240 k-points, 60-point k-mesh for the optics, 202 bands, k·p interpolation between the k-points): 2.3 min on 4 vCPUs (AMD EPYC)."]}}